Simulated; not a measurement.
{"material": "amorphous HfSiO₄", "defect": "Mn in place of Si", "method": "These results are calculated by density functional theory, in the hybrid HSE06 unless a key names another functional. The film is modelled by 6 periodic cells, with no surface, which were chosen from 8 for a low energy, a wide gap and few dangling bonds. First the learned potential PET-MAD-S 1.6 quenched them from the melt at about 70 K/ps, with springs to keep hot anions from pairing. r²SCAN then aged each by keeping whichever of over 100 local disturbances lowered it, and r²SCAN+rVV10 relaxed it to zero stress. Plain r²SCAN then relaxed its atoms once more. Each site is a random Si atom of a cell. The film only relaxes about the defect, and isn't melted or annealed with it, so an impurity that was there during growth may be bonded otherwise. Our plane-wave PAW DFT code relaxed each charge at fixed volume and spin, first in r²SCAN (500 eV) from distorted starts and from the neighbouring charges' structures, and then in HSE06 (450 eV) from the best of those, at Γ. Spin–orbit coupling and zero-point motion are left out. Charged cells have Kumagai and Oba's correction, and vertical levels that of Gake et al., both in our own code, with the film's dielectric constants from perturbation theory in r²SCAN, at Γ in one to three of its cells.", "known_error": "In our tests, mostly on vacancies, H and main-group guests in oxides and nitrides, a site's thermodynamic level in HSE06 moved by 0.05 eV in VASP at the same structures (root mean square), by 0.2 in a cell four times as large, and by 0.2 with 60% more starts, which moved a mean of six sites by 0.1. Most hardly moved, and a few by 1 eV or more. Those starts moved HSE06's vertical levels by 0.4 eV, and formation energies in both HSE06 and r²SCAN by 0.2, apart from two sites in Si₃N₄. Where we compared them, HSE06's gaps of such cells lay from about 1.5 eV under measured ones (SiO₂ and AlN) to about 1 over (Nb₂O₅), so whether a level near an edge is in a real film's gap isn't settled.", "check_against_measurements": "In HSE06, eleven vertical levels in amorphous oxides were 0.9 eV from measured absorption, photoemission and detrapping energies (root mean square), which misses our bar of 0.6, though an absorption also has the attraction that these leave out. The error in a change was 1.2 eV, against 2.1 for predicting none. HSE06's thermodynamic levels in two silicate glasses failed against redox potentials in melts: under 80% of pairs were in order, and changes were worse than predicting none. A melt compensates each charge and these cells don't, and the errors follow the defect's charge, by about 1 eV for each unit.", "definitions": "A level is the Fermi level at which two relaxed charges are equal in energy, whatever barrier lies between them. A vertical level keeps the atoms of its first charge, and has no attraction between electron and hole. Each method's edges are its own highest filled and lowest empty levels of the same cell with nothing added. They can be tail states, and they and the film's own traps can lie on the miscoordinated atoms that a fast quench leaves. U is the level at which a charge gains an electron less that at which it loses one. It is given only at sites where every carrier is on or beside the defect, and the spin on the Mn changes in both steps with no bond between anions made or broken, so its mean needn't be the difference of the mean levels. A carrier counts as spread if under about half of it lies in a sphere of 15 atoms' volume. So small a cell can't hold a shallow, hydrogen-like state. A state with no unpaired electron is spin-restricted. Each method has its own state of each charge, which is the lowest that it found, except that one with a spread carrier has to be 0.7 eV lower to count, and one with a carrier trapped elsewhere 0.5 eV. Charges that weren't tried can be lower, as the film itself can trap further carriers. A bond is any contact within 0.45 Å of the covalent radii's sum that no third atom bridges at over 80°. Formation energies have the Fermi level at the method's own valence edge, and exchange atoms with δ-Mn and Si. They leave out what the glass itself gained, where undoing the defect shows a gain. If the Mn held all the change, its formal valence would be the charge plus 4. An atom's spin or share is that in its Voronoi cell.", "charges_tried": ["+1", "0", "−1", "−2"], "site": "4 of 6", "place_angstrom": [11.12, 10.73, 5.34], "bonds_of_the_Si_that_was_there_in_r2scan": "O at 1.59, O at 1.63, O at 1.65, O at 1.67 Å", "the_host_cells_atoms_by_number_of_bonds_in_r2scan": {"Hf": {"5": 4, "6": 9, "7": 5}, "O": {"2": 37, "3": 33, "4": 2}, "Si": {"4": 18}}, "structure_before_relaxing_made_from_the_r2scan_host": {"lattice_angstrom": [[11.671, 0.136, -0.065], [0.136, 11.793, 0.113], [-0.066, 0.114, 11.023]], "positions_angstrom": {"Hf1": [11.41, 11.2, 8.56], "Hf2": [4.65, 9.94, 5.41], "Hf3": [6.62, 8.73, 2.95], "Hf4": [5.67, 0.86, 3.98], "Hf5": [9.27, 8.8, 1.05], "Hf6": [10.23, 3.2, 1.16], "Hf7": [3.83, 8.27, 1.97], "Hf8": [5.29, 6.45, 5.55], "Hf9": [5.61, 5.52, 9.22], "Hf10": [6.31, 8.98, 8.08], "Hf11": [10.28, 2.3, 8.36], "Hf12": [6.39, 11.01, 0.47], "Hf13": [8.24, 10.66, 5.15], "Hf14": [5.71, 2.35, 0.66], "Hf15": [7.97, 11.83, 8.65], "Hf16": [9.15, 7.39, 5.7], "Hf17": [7.79, 4.68, 6.71], "Hf18": [9.25, 2.15, 4.93], "O19": [7.54, 10.64, 6.95], "O20": [0.67, 1.09, 8.43], "O21": [11.48, 3.58, 7.49], "O22": [1.17, 6.86, 9.68], "O23": [1.81, 2.32, 6.34], "O24": [0.93, 4.69, 5.54], "O25": [10.71, 7.82, 8.32], "O26": [3.38, 10.98, 4.02], "O27": [9.76, 3.53, 10.1], "O28": [8.96, 8.13, 10.3], "O29": [9.8, 1.26, 1.34], "O30": [9.29, 5.88, 3.7], "O31": [0.27, 10.84, 6.74], "O32": [4.72, 10.29, 7.57], "O33": [9.98, 5.2, 1.3], "O34": [6.14, 0.87, 2.03], "O35": [3.28, 0.73, 7.89], "O36": [2.2, 9.01, 2.75], "O37": [5.1, 0.8, 10.74], "O38": [0.75, 9.47, 9.25], "O39": [7.55, 3.04, 0.27], "O40": [1.28, 7.79, 7.23], "O41": [2.63, 3.85, 2.88], "O42": [7.49, 4.55, 8.91], "O43": [5.82, 8.44, 6.19], "O44": [0.48, 3.04, 1.47], "O45": [7.77, 3.82, 4.8], "O46": [8.24, 8.19, 7.69], "O47": [6.71, 10.28, 9.63], "O48": [8.19, 11.91, 10.83], "O49": [2.85, 3.02, 0.34], "O50": [10.01, 11.86, 4.85], "O51": [3.21, 7.4, 0.32], "O52": [4.95, 3.49, 9.88], "O53": [6.02, 0.78, 8.04], "O54": [11.15, 2.63, 5.03], "O55": [9.58, 10.19, 8.83], "O56": [1.72, 5.28, 0.78], "O57": [2.62, 9.2, 5.48], "O58": [9.0, 2.96, 6.75], "O59": [11.02, 7.04, 5.2], "O60": [4.76, 8.36, 3.94], "O61": [8.16, 2.05, 8.95], "O62": [5.77, 5.23, 7.15], "O63": [3.35, 5.34, 9.81], "O64": [4.64, 2.51, 4.15], "O65": [10.49, 0.72, 9.95], "O66": [5.55, 7.44, 8.97], "O67": [5.17, 9.63, 1.46], "O68": [9.67, 0.57, 7.51], "O69": [6.45, 5.68, 0.0], "O70": [5.45, 6.95, 2.13], "O71": [7.2, 4.95, 2.42], "O72": [1.85, 6.92, 4.72], "O73": [10.32, 10.45, 0.78], "O74": [4.59, 5.15, 4.21], "O75": [0.56, 10.4, 4.23], "O76": [7.75, 9.99, 1.79], "O77": [9.26, 3.27, 3.03], "O78": [0.17, 5.55, 3.18], "O79": [9.28, 5.81, 6.89], "O80": [6.27, 10.54, 4.17], "O81": [7.31, 6.32, 5.37], "O82": [7.77, 7.42, 1.72], "O83": [2.49, 3.04, 8.75], "O84": [10.49, 7.73, 2.14], "O85": [10.0, 9.55, 5.61], "O86": [8.04, 8.71, 4.37], "O87": [7.51, 0.94, 4.7], "O88": [4.97, 3.69, 1.9], "O89": [4.8, 0.22, 5.76], "O90": [3.67, 6.99, 6.59], "Si91": [9.37, 8.56, 8.81], "Si92": [6.72, 6.18, 1.47], "Si93": [3.33, 3.66, 9.94], "Si94": [0.61, 7.98, 8.66], "Si95": [10.43, 6.18, 2.49], "Si96": [9.82, 11.92, 0.34], "Si97": [4.7, 0.16, 7.4], "Si98": [4.22, 3.85, 3.33], "Si99": [2.11, 9.98, 4.02], "Si100": [0.49, 3.26, 6.1], "Si101": [2.05, 1.76, 7.84], "Si102": [0.53, 5.99, 4.7], "Si103": [2.3, 6.34, 10.68], "Si104": [8.12, 3.38, 9.85], "Si105": [1.89, 3.8, 1.45], "Si106": [8.33, 4.56, 3.47], "Si107": [2.34, 7.66, 6.06], "Mn108": [11.12, 10.73, 5.34]}}, "gap_in_hse06_ev": 5.93, "gap_in_r2scan_ev": 4.77, "levels": [{"charges": "+1/0", "above_valence_edge_in_hse06_ev": 1.08, "below_conduction_edge_in_hse06_ev": 4.85, "above_valence_edge_in_r2scan_ev": 0.79}, {"charges": "0/−1", "above_valence_edge_in_hse06_ev": 2.02, "below_conduction_edge_in_hse06_ev": 3.92, "above_valence_edge_in_r2scan_ev": 1.73}, {"charges": "−1/−2", "above_valence_edge_in_hse06_ev": 3.59, "below_conduction_edge_in_hse06_ev": 2.34, "above_valence_edge_in_r2scan_ev": 3.12}], "vertical_levels": [{"from_charge": "+1", "to_charge": "0", "above_valence_edge_in_hse06_ev": 2.76, "below_conduction_edge_in_hse06_ev": 3.17}, {"from_charge": "0", "to_charge": "+1", "above_valence_edge_in_hse06_ev": -0.17, "below_conduction_edge_in_hse06_ev": 6.11, "notes_on_hse06": ["Here it lies within the valence band."]}, {"from_charge": "0", "to_charge": "−1", "above_valence_edge_in_hse06_ev": 3.63, "below_conduction_edge_in_hse06_ev": 2.31}, {"from_charge": "−1", "to_charge": "0", "above_valence_edge_in_hse06_ev": 0.63, "below_conduction_edge_in_hse06_ev": 5.3}, {"from_charge": "−1", "to_charge": "−2", "above_valence_edge_in_hse06_ev": 5.72, "below_conduction_edge_in_hse06_ev": 0.22}, {"from_charge": "−2", "to_charge": "−1", "above_valence_edge_in_hse06_ev": 1.88, "below_conduction_edge_in_hse06_ev": 4.05}], "u_by_charge_in_hse06_ev": {"0": 0.94, "−1": 1.57}, "states_in_hse06": [{"charge": "+1", "unpaired_electrons": 2, "carriers": "on or beside the defect", "lowest_of_the_charges_tried_at_fermi_levels": "below 1.08 eV", "formation_energy_in_r2scan_ev": 3.22, "correction_included_in_hse06_ev": 0.22, "bonds_of_the_added_Mn": "O at 1.62, O at 1.65, O at 1.73, O at 1.74 Å", "atoms_with_most_spin": [{"atom": "Mn108", "spin": 1.81}], "other_minima": [{"uncorrected_energy_over_this_in_hse06_ev": 0.52, "unpaired_electrons": 4}], "unpaired_electrons_tried_in_either_method": [0, 2, 4], "starts": {"HSE06": 2, "r²SCAN": 15}, "largest_force_ev_per_angstrom": 0.038, "relaxed_positions_of_atoms_that_moved_over_0.15_angstrom": {"Hf2": [4.71, 9.77, 5.51], "Hf4": [5.45, 0.72, 3.96], "Hf16": [9.04, 7.25, 5.7], "Hf17": [7.63, 4.59, 6.7], "O22": [1.33, 6.95, 9.6], "O26": [3.71, 11.17, 3.86], "O31": [0.34, 11.04, 6.66], "O36": [2.33, 9.28, 2.62], "O40": [1.33, 8.01, 7.17], "O43": [6.06, 8.43, 6.19], "O50": [9.95, 12.01, 4.77], "O57": [2.54, 9.5, 5.3], "O59": [10.95, 7.0, 5.34], "O64": [4.52, 2.42, 4.17], "O75": [0.82, 10.98, 3.98], "O79": [9.11, 5.7, 6.92], "O85": [10.25, 9.7, 5.33], "O89": [4.8, 0.06, 5.82], "O90": [3.76, 7.59, 6.37], "Si99": [2.33, 10.33, 3.83], "Si107": [2.28, 7.97, 5.92], "Mn108": [11.29, 10.97, 5.16]}}, {"charge": "0", "unpaired_electrons": 3, "carriers": "on or beside the defect", "lowest_of_the_charges_tried_at_fermi_levels": "above 1.08 eV and below 2.02 eV", "formation_energy_in_r2scan_ev": 4.0, "bonds_of_the_added_Mn": "O at 1.67, O at 1.77, O at 1.82, O at 1.83 Å", "atoms_with_most_spin": [{"atom": "Mn108", "spin": 2.82}], "unpaired_electrons_tried_in_either_method": [1, 3], "starts": {"HSE06": 1, "r²SCAN": 11}, "largest_force_ev_per_angstrom": 0.031, "relaxed_positions_of_atoms_that_moved_over_0.15_angstrom": {"Hf2": [4.71, 9.78, 5.51], "Hf4": [5.45, 0.72, 3.97], "O26": [3.72, 11.14, 3.9], "O36": [2.34, 9.28, 2.66], "O40": [1.36, 7.93, 7.18], "O43": [6.07, 8.47, 6.2], "O50": [9.88, 11.87, 4.72], "O57": [2.58, 9.45, 5.33], "O64": [4.51, 2.43, 4.17], "O75": [0.86, 10.98, 4.06], "O85": [9.91, 9.6, 5.75], "O89": [4.81, 0.08, 5.85], "O90": [3.8, 7.53, 6.41], "Si99": [2.31, 10.34, 3.87], "Si107": [2.34, 7.92, 5.94], "Mn108": [11.18, 10.76, 5.17]}}, {"charge": "−1", "unpaired_electrons": 4, "carriers": "on or beside the defect", "lowest_of_the_charges_tried_at_fermi_levels": "above 2.02 eV and below 3.59 eV", "formation_energy_in_r2scan_ev": 5.73, "correction_included_in_hse06_ev": 0.1, "bonds_of_the_added_Mn": "O at 1.78, O at 1.87, O at 1.91, O at 1.92 Å", "atoms_with_most_spin": [{"atom": "Mn108", "spin": 3.69}], "unpaired_electrons_tried_in_either_method": [0, 2, 4], "starts": {"HSE06": 1, "r²SCAN": 17}, "largest_force_ev_per_angstrom": 0.029, "relaxed_positions_of_atoms_that_moved_over_0.15_angstrom": {"Hf2": [4.71, 9.78, 5.51], "Hf4": [5.44, 0.73, 3.99], "Hf18": [9.12, 2.09, 4.86], "O26": [3.74, 11.13, 3.92], "O28": [9.11, 8.09, 10.33], "O31": [0.44, 10.54, 6.83], "O36": [2.32, 9.3, 2.71], "O40": [1.44, 7.89, 7.29], "O43": [6.11, 8.48, 6.18], "O50": [9.75, 11.89, 4.59], "O53": [5.96, 0.7, 8.17], "O57": [2.59, 9.46, 5.36], "O64": [4.5, 2.44, 4.19], "O75": [0.9, 11.1, 4.14], "O85": [9.82, 9.61, 5.84], "O86": [8.17, 8.72, 4.26], "O87": [7.29, 0.96, 4.78], "O89": [4.8, 0.07, 5.86], "O90": [3.84, 7.57, 6.41], "Si99": [2.29, 10.38, 3.92], "Si107": [2.35, 7.94, 6.0]}}, {"charge": "−2", "unpaired_electrons": 5, "carriers": "on or beside the defect", "lowest_of_the_charges_tried_at_fermi_levels": "above 3.59 eV", "formation_energy_in_r2scan_ev": 8.85, "correction_included_in_hse06_ev": 0.5, "bonds_of_the_added_Mn": "O at 1.94, O at 1.95, O at 2.06, O at 2.25 Å", "atoms_with_most_spin": [{"atom": "Mn108", "spin": 4.62}], "other_minima": [{"uncorrected_energy_over_this_in_hse06_ev": 0.13, "unpaired_electrons": 5}], "unpaired_electrons_tried_in_either_method": [1, 3, 5], "starts": {"HSE06": 2, "r²SCAN": 15}, "largest_force_ev_per_angstrom": 0.04, "relaxed_positions_of_atoms_that_moved_over_0.15_angstrom": {"Hf1": [11.38, 11.17, 8.38], "Hf2": [4.76, 9.75, 5.55], "Hf4": [5.48, 0.7, 4.04], "Hf5": [9.43, 8.91, 1.33], "Hf10": [6.33, 8.91, 8.24], "Hf13": [8.37, 10.49, 5.35], "Hf16": [9.23, 7.37, 5.45], "Hf18": [8.98, 2.06, 4.95], "O19": [7.43, 10.61, 7.12], "O22": [1.31, 6.92, 9.56], "O26": [4.01, 10.99, 3.82], "O28": [9.48, 8.24, 10.62], "O32": [4.67, 10.18, 7.68], "O33": [10.13, 5.25, 1.29], "O35": [3.2, 0.62, 7.96], "O36": [2.41, 9.25, 2.63], "O40": [1.35, 7.96, 7.16], "O43": [6.17, 8.43, 6.24], "O46": [8.07, 8.0, 8.46], "O50": [9.68, 11.9, 4.72], "O53": [5.9, 0.72, 8.18], "O54": [11.09, 2.39, 5.14], "O56": [1.64, 5.23, 0.65], "O57": [2.56, 9.52, 5.23], "O62": [5.75, 5.4, 7.12], "O64": [4.46, 2.4, 4.12], "O66": [5.27, 7.43, 9.0], "O71": [7.34, 4.96, 2.3], "O73": [10.36, 10.59, 0.91], "O75": [1.34, 11.48, 3.69], "O78": [0.32, 5.53, 3.18], "O79": [9.14, 5.94, 6.84], "O80": [6.45, 10.39, 4.35], "O81": [7.25, 6.36, 5.1], "O84": [10.68, 7.74, 2.3], "O85": [9.47, 9.13, 6.22], "O86": [8.44, 8.77, 4.0], "O87": [7.21, 1.1, 4.92], "O89": [4.7, 0.07, 5.87], "O90": [3.83, 7.73, 6.35], "Si91": [9.45, 8.56, 9.04], "Si95": [10.58, 6.17, 2.5], "Si97": [4.64, 0.04, 7.5], "Si99": [2.48, 10.42, 3.74], "Si107": [2.32, 8.02, 5.91], "Mn108": [11.72, 12.0, 5.01]}}]}